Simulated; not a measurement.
{"material": "amorphous SiO₂/largely crystalline HfO₂ with an oxide layer of 75% Mo and 25% La", "family": "dipole layers between amorphous silica and largely crystalline hafnia", "design": {"dopant": "Mo", "codopant": "La", "share": 25}, "added_cations_1e14_per_cm2": {"La": 1.81, "Mo": 5.44}, "method": "Learned potentials made this structure. NEP89 quenched the two films, and PET-MAD relaxed them, and then, with every mass set to 25 u, melted the middle of the stack at 5000 K, held it at 3200 K for 4.5 ps, cooled it to 1400 K in 9 ps and then to 100 K, and relaxed it. r²SCAN at 500 eV (PAW, Γ point, dipole correction) then relaxed it for up to 12 steps, towards 0.12 eV/Å. Atoms tagged 0 stayed where the potentials put them, and those tagged 2 moved as one body. The undoped stacks' and crystalline oxides' values were calculated beforehand in the DFT code, with the same PAW files. A threshold shift is the vacuum step of a blank, which is the same stack with a layer of HfO₂, less this stack's.", "check_against_measurements": "This method missed its check: for six elements, differences between mean shifts were 0.32 V off, where 0.25 was allowed and predicting no change gives 0.44. That supports a large change's direction, and not its size. The other quantities are unchecked. No measured shift was compared for Mo.", "limits": "There is no silicon channel, gate metal or fixed charge, and the layer was put at the interface by hand. The potentials have no explicit long-range electrostatics. PET-MAD's energies favour large dipoles more than r²SCAN's do, so it probably exaggerates differences between layers. The slab's free faces can set its gap. The melt's height is fixed by an assumed volume for each oxide, which the added thickness mostly repeats.", "note": "This is one small glass. Its step scatters from glass to glass by 0.6 to 1.2 V, depending on the layer, so only the mean of many is a prediction. A state's shares are as the DFT code divides it among the atoms, and another division would give other shares.", "zero_of_the_shifts": "The blank only adds HfO₂ to HfO₂, which should shift nothing, yet its vacuum step lies 0.26 ± 0.05 V from that of the stack with no layer, for an unknown cause. So the zero of these shifts is unsure by about that much, and those from the blank were mostly more negative than the measured ones.", "threshold_shift_of_all_cells_V": {"mean": -0.326, "standard_error": 0.084, "cells": 125, "mean_from_the_stack_with_no_layer": -0.053}, "r2SCAN": {"vacuum_step_hafnia_less_silica_eV": -3.01, "slab_gap_eV": 0.692, "highest_filled_state_shares": {"Si": 0.04, "O": 0.94, "Hf": 0.0, "Mo": 0.0, "La": 0.02}, "lowest_empty_state_shares": {"Si": 0.0, "O": 0.39, "Hf": 0.01, "Mo": 0.59, "La": 0.01}, "threshold_shift_V": 1.482, "largest_force_left_eV_per_angstrom": 0.045, "dopants": {"La": {"effective_coordination_number": 4.93, "oxygen_bond_angstrom": 2.338, "share_of_its_oxygens_on_Si": 0.27, "share_of_its_oxygens_on_Hf": 0.45}, "Mo": {"effective_coordination_number": 4.2, "oxygen_bond_angstrom": 1.806, "share_of_its_oxygens_on_Si": 0.08, "share_of_its_oxygens_on_Hf": 0.42}}, "Si_O_Si_bridges": 45, "oxygens_on_one_Si": 6, "O_O_bonds": 0}, "structure_from_the_learned_potentials": {"cell_angstrom": [10.5, 10.5, 30.0], "elements": "Si O O O O O O O O O Si O Si O O Si Si Si O O O O Si O O O O O Si O O Si O O O Si Si O O O O O O O O Si O Si O O Si Si Si O Si Si Si Si O O Si O O Si O O O Si O O Si O O O Hf Hf Hf O O Hf Hf O O O O Hf O O O Hf O O Hf O O O Hf O O Hf Hf Hf O Hf O O O O Hf O Hf O O O Hf Hf O O O O Hf O Hf O Hf O O O O Hf O O O O O O O Hf O O O O Hf Hf O O Mo La O O O O O O Mo La O O O O Mo Mo O O O Mo O O O O O O Mo", "tags": "10111111100010110000100100100100111111000100100010111111100011001100011121121111111122221112121212122121122122222111212221212212122211211121122211111111111111111111111111111", "positions_angstrom": [[6.804, 4.313, 11.381], [1.604, 3.578, 8.421], [9.015, 1.707, 9.276], [2.499, 2.874, 10.853], [7.643, 5.615, 11.789], [8.157, 9.737, 9.657], [7.091, 0.297, 11.892], [6.032, 4.6, 9.953], [5.595, 9.334, 10.292], [5.848, 6.997, 8.784], [1.526, 3.075, 6.888], [8.261, 9.441, 5.157], [9.265, 2.4, 10.694], [1.726, 1.472, 6.823], [9.863, 6.837, 11.751], [0.584, 7.829, 11.451], [8.939, 3.014, 5.803], [4.393, 4.19, 6.83], [9.164, 0.213, 7.28], [5.529, 4.785, 5.772], [3.854, 0.852, 10.164], [5.599, 0.946, 5.985], [9.341, 0.075, 5.662], [0.22, 9.271, 12.112], [7.541, 5.536, 7.341], [2.897, 3.779, 6.224], [4.267, 1.633, 12.61], [0.413, 10.182, 5.4], [8.28, 0.438, 8.6], [1.997, 7.273, 12.026], [4.138, 5.215, 8.063], [7.196, 8.347, 5.789], [10.4, 3.513, 10.462], [7.564, 8.193, 11.607], [0.867, 0.094, 9.909], [0.558, 0.237, 11.519], [1.505, 9.251, 9.234], [5.904, 3.87, 12.592], [1.435, 9.415, 7.64], [3.192, 10.084, 5.752], [8.231, 4.339, 5.1], [9.854, 1.299, 11.75], [5.116, 2.912, 7.526], [6.744, 0.899, 8.315], [8.396, 6.754, 9.523], [7.1, 5.345, 5.782], [7.702, 2.66, 6.827], [7.386, 6.855, 8.285], [3.022, 8.956, 9.724], [7.171, 6.848, 5.101], [1.435, 3.75, 10.023], [4.99, 5.729, 9.383], [3.18, 1.532, 11.48], [7.894, 3.063, 11.238], [4.307, 9.936, 9.569], [8.366, 6.876, 11.15], [7.084, 9.567, 10.906], [1.708, 10.411, 6.384], [7.702, 8.119, 7.318], [9.097, 1.572, 5.011], [2.778, 4.389, 14.331], [3.895, 3.271, 14.825], [4.488, 10.1, 7.981], [6.295, 1.896, 7.124], [0.662, 8.011, 9.824], [1.939, 0.726, 12.168], [5.653, 8.899, 5.807], [4.717, 10.113, 6.372], [10.487, 3.394, 6.314], [1.745, 5.26, 10.473], [2.76, 5.926, 11.536], [4.108, 6.191, 10.666], [4.632, 5.943, 24.989], [10.369, 2.585, 17.49], [5.079, 5.824, 19.676], [6.071, 9.446, 23.462], [10.411, 2.395, 19.607], [6.677, 1.279, 19.042], [0.811, 6.111, 17.447], [7.68, 0.666, 20.724], [2.534, 7.854, 20.923], [5.524, 3.2, 16.996], [1.28, 4.31, 19.236], [6.314, 5.961, 21.33], [2.191, 5.945, 24.937], [0.821, 2.445, 23.457], [9.883, 9.444, 24.988], [4.956, 0.696, 23.171], [3.577, 5.983, 21.026], [5.174, 2.513, 19.541], [8.917, 9.314, 20.728], [10.205, 7.695, 23.174], [2.528, 4.926, 17.489], [4.958, 7.694, 23.175], [2.326, 3.036, 16.802], [10.207, 4.196, 23.173], [10.481, 9.573, 19.467], [2.191, 2.445, 24.93], [1.059, 7.718, 19.549], [8.737, 4.193, 24.566], [6.074, 2.444, 23.467], [7.821, 4.183, 20.914], [9.883, 5.944, 24.988], [7.619, 7.76, 20.828], [4.325, 5.974, 17.644], [4.957, 4.193, 23.174], [2.232, 0.692, 22.975], [8.858, 6.017, 21.009], [0.822, 5.945, 23.462], [2.191, 9.448, 24.935], [3.484, 4.192, 24.563], [7.442, 2.447, 24.944], [7.485, 4.19, 22.982], [6.324, 2.426, 21.32], [2.49, 4.174, 20.893], [10.395, 5.935, 19.638], [7.484, 0.7, 22.982], [1.11, 2.541, 21.29], [7.484, 7.694, 22.981], [4.632, 9.444, 24.986], [3.485, 0.693, 24.56], [8.879, 2.41, 21.052], [6.071, 5.943, 23.464], [7.716, 5.413, 17.153], [3.486, 7.693, 24.564], [7.441, 9.448, 24.935], [6.488, 9.443, 21.285], [2.234, 4.196, 22.976], [1.052, 9.499, 21.329], [8.736, 7.694, 24.564], [9.885, 2.443, 24.986], [10.205, 0.694, 23.17], [9.205, 4.163, 19.29], [6.423, 4.196, 19.389], [4.632, 2.442, 24.989], [3.821, 4.187, 19.214], [1.258, 0.704, 19.38], [2.512, 0.644, 20.953], [7.442, 5.946, 24.937], [0.654, 0.977, 15.261], [1.051, 5.806, 21.325], [2.234, 7.694, 22.98], [0.822, 9.445, 23.461], [8.737, 0.694, 24.565], [3.964, 7.773, 19.289], [6.038, 7.434, 16.559], [0.4, 2.583, 15.667], [6.316, 1.8, 13.302], [9.246, 3.021, 15.232], [3.655, 2.328, 20.911], [4.736, 0.832, 15.606], [6.53, 7.246, 19.056], [6.511, 9.425, 14.688], [2.818, 8.093, 16.789], [6.553, 10.116, 16.221], [7.972, 2.974, 17.354], [0.277, 9.215, 17.38], [7.287, 1.207, 15.931], [3.03, 5.047, 12.889], [1.329, 3.584, 14.373], [7.67, 7.121, 17.393], [4.137, 2.254, 16.448], [2.684, 5.428, 15.566], [8.996, 7.394, 18.811], [9.234, 0.761, 19.22], [4.341, 7.932, 17.533], [0.961, 7.918, 14.901], [7.764, 9.25, 17.205], [3.581, 9.543, 20.951], [5.088, 9.595, 17.419], [9.127, 7.32, 16.124], [3.944, 1.538, 18.137], [0.383, 7.7, 16.446]]}, "structure_after_r2SCAN": {"cell_angstrom": [10.5, 10.5, 30.0], "elements": "Si O O O O O O O O O Si O Si O O Si Si Si O O O O Si O O O O O Si O O Si O O O Si Si O O O O O O O O Si O Si O O Si Si Si O Si Si Si Si O O Si O O Si O O O Si O O Si O O O Hf Hf Hf O O Hf Hf O O O O Hf O O O Hf O O Hf O O O Hf O O Hf Hf Hf O Hf O O O O Hf O Hf O O O Hf Hf O O O O Hf O Hf O Hf O O O O Hf O O O O O O O Hf O O O O Hf Hf O O Mo La O O O O O O Mo La O O O O Mo Mo O O O Mo O O O O O O Mo", "tags": "10111111100010110000100100100100111111000100100010111111100011001100011121121111111122221112121212122121122122222111212221212212122211211121122211111111111111111111111111111", "positions_angstrom": [[6.79, 4.348, 11.384], [1.604, 3.578, 8.421], [8.994, 1.71, 9.29], [2.414, 2.856, 10.848], [7.63, 5.64, 11.812], [8.164, 9.723, 9.646], [7.072, 0.318, 11.834], [6.0, 4.62, 9.973], [5.584, 9.311, 10.28], [5.848, 6.997, 8.784], [1.526, 3.075, 6.888], [8.261, 9.441, 5.157], [9.244, 2.435, 10.685], [1.726, 1.472, 6.823], [9.852, 6.85, 11.756], [0.545, 7.864, 11.422], [8.939, 3.014, 5.803], [4.393, 4.19, 6.83], [9.164, 0.213, 7.28], [5.529, 4.785, 5.772], [3.92, 0.875, 10.24], [5.599, 0.946, 5.985], [9.341, 0.075, 5.662], [0.148, 9.299, 12.077], [7.541, 5.536, 7.341], [2.897, 3.779, 6.224], [4.13, 1.781, 12.699], [0.413, 10.182, 5.4], [8.28, 0.438, 8.6], [1.966, 7.327, 11.995], [4.138, 5.215, 8.063], [7.196, 8.347, 5.789], [10.352, 3.573, 10.438], [7.557, 8.209, 11.616], [0.829, 0.122, 9.887], [0.53, 0.259, 11.492], [1.488, 9.28, 9.225], [5.89, 3.93, 12.607], [1.435, 9.415, 7.64], [3.192, 10.084, 5.752], [8.231, 4.339, 5.1], [9.865, 1.358, 11.752], [5.116, 2.912, 7.526], [6.744, 0.899, 8.315], [8.388, 6.75, 9.534], [7.1, 5.345, 5.782], [7.702, 2.66, 6.827], [7.386, 6.855, 8.285], [2.995, 9.02, 9.755], [7.171, 6.848, 5.101], [1.396, 3.77, 10.006], [4.982, 5.746, 9.357], [3.134, 1.552, 11.496], [7.869, 3.09, 11.245], [4.306, 9.96, 9.571], [8.354, 6.892, 11.153], [7.074, 9.565, 10.873], [1.708, 10.411, 6.384], [7.702, 8.119, 7.318], [9.097, 1.572, 5.011], [2.85, 4.62, 14.254], [3.984, 3.585, 14.876], [4.488, 10.1, 7.981], [6.295, 1.896, 7.124], [0.639, 8.034, 9.804], [1.927, 0.675, 12.156], [5.653, 8.899, 5.807], [4.717, 10.113, 6.372], [10.487, 3.394, 6.314], [1.736, 5.277, 10.46], [2.756, 6.017, 11.454], [4.085, 6.291, 10.59], [4.664, 6.448, 24.871], [10.358, 3.068, 17.413], [5.109, 6.303, 19.562], [6.102, 9.951, 23.345], [10.419, 2.882, 19.512], [6.68, 1.705, 18.959], [0.867, 6.612, 17.32], [7.709, 1.146, 20.615], [2.559, 8.351, 20.811], [5.489, 3.54, 17.124], [1.298, 4.814, 19.12], [6.328, 6.465, 21.213], [2.222, 6.45, 24.82], [0.852, 2.95, 23.339], [9.914, 9.95, 24.871], [4.988, 1.201, 23.053], [3.607, 6.471, 20.92], [5.214, 2.987, 19.412], [8.944, 9.786, 20.616], [10.237, 8.2, 23.057], [2.546, 5.357, 17.357], [4.989, 8.199, 23.058], [2.32, 3.414, 16.789], [10.238, 4.701, 23.055], [10.51, 10.074, 19.363], [2.222, 2.951, 24.813], [1.071, 8.206, 19.454], [8.768, 4.699, 24.448], [6.105, 2.95, 23.35], [7.843, 4.675, 20.795], [9.914, 6.45, 24.871], [7.638, 8.251, 20.711], [4.368, 6.437, 17.465], [4.988, 4.699, 23.057], [2.264, 1.198, 22.858], [8.88, 6.516, 20.907], [0.853, 6.451, 23.345], [2.222, 9.954, 24.818], [3.516, 4.698, 24.446], [7.473, 2.953, 24.827], [7.516, 4.696, 22.864], [6.354, 2.94, 21.2], [2.518, 4.669, 20.774], [10.416, 6.425, 19.536], [7.516, 1.205, 22.864], [1.138, 3.044, 21.181], [7.515, 8.2, 22.863], [4.663, 9.949, 24.869], [3.516, 1.198, 24.443], [8.902, 2.908, 20.956], [6.102, 6.449, 23.347], [7.835, 5.94, 17.048], [3.517, 8.198, 24.447], [7.473, 9.953, 24.818], [6.517, 9.935, 21.18], [2.266, 4.702, 22.859], [1.091, 10.008, 21.214], [8.767, 8.199, 24.447], [9.916, 2.949, 24.868], [10.237, 1.199, 23.053], [9.222, 4.655, 19.193], [6.451, 4.699, 19.278], [4.663, 2.947, 24.872], [3.839, 4.689, 19.094], [1.267, 1.206, 19.275], [2.56, 1.157, 20.818], [7.473, 6.451, 24.82], [0.554, 1.276, 15.303], [1.074, 6.302, 21.215], [2.265, 8.2, 22.863], [0.853, 9.95, 23.343], [8.768, 1.2, 24.448], [3.942, 8.222, 19.167], [6.118, 7.913, 16.454], [0.428, 2.918, 15.601], [6.246, 1.821, 13.201], [9.305, 3.437, 15.131], [3.689, 2.85, 20.818], [4.748, 1.171, 15.658], [6.552, 7.726, 18.935], [6.57, 9.9, 14.71], [2.868, 8.58, 16.629], [6.593, 10.589, 16.246], [8.014, 3.549, 17.17], [0.343, 9.699, 17.299], [7.29, 1.682, 15.922], [3.14, 5.176, 12.802], [1.451, 3.741, 14.279], [7.722, 7.649, 17.278], [4.125, 2.592, 16.487], [2.66, 5.73, 15.428], [9.019, 7.873, 18.711], [9.252, 1.244, 19.143], [4.355, 8.362, 17.423], [1.035, 8.45, 14.817], [7.847, 9.746, 17.213], [3.61, 10.04, 20.828], [5.139, 10.002, 17.43], [9.162, 7.872, 15.997], [3.88, 1.896, 18.188], [0.424, 8.202, 16.341]]}, "run_times": ["melt and quench of 2 cells with the learned potential PET-MAD, 64 runs (173 atoms): 2,351 to 5,609 s each on 4 vCPUs (AMD EPYC, Intel Xeon).", "r²SCAN relaxation, 127 runs (173 atoms): 161 to 933 s each on 16 vCPUs (AMD EPYC, Intel Xeon).", "HSE06 single point, 4 runs (173 atoms): 524 to 1,061 s each on 16 vCPUs (AMD EPYC, Intel Xeon)."]}